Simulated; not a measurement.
{"formula": "C4H8Br2CdN8", "space_group": "P2_1/c", "property": "large polarons", "method": {"name": "r²SCAN+rVV10, by Fröhlich's model and Feynman's solution of it, from the band masses, the Born charges and the vibrations at Γ, with the response to a field in r²SCAN", "program": "dft", "known_error": "In our tests on six simple semiconductors and halides, the electrons' coupling lay within 20% of the value that follows from measurements in five (listed by Devreese, arXiv:cond-mat/0004497) and was half of it in CuCl (whose measured phonon we took from memory), and holes, edges of d or f bands and compounds of Pb, Bi or Po weren't tested."}, "notes": ["Spin–orbit coupling is left out. Where an edge is made of the levels of Br, other than s levels, it can change that carrier's mass severalfold, and the other values change with the mass.", "Masses are in electron masses, at the polar phonons' energy from each band edge, and α is the Fröhlich coupling. The model leaves out short-range forces, which can trap a carrier whatever its α.", "Here k is in the reciprocal vectors of the cell that is given.", "The remaining notes are on the crystal's structure and ground state.", "The gap in r²SCAN+rVV10 is typically 20 to 30% too narrow, by our tests."], "values": {"electron_frohlich_coupling": 2.85, "electron_polaron_binding_meV": 108, "electron_polaron_mass_m_e": 1.3, "hole_frohlich_coupling": null, "hole_polaron_binding_meV": null, "hole_polaron_mass_m_e": null, "mean_longitudinal_polar_phonon_meV": 36}, "structure": {"cell": {"a": 3.895, "b": 8.33, "c": 17.27, "beta": 101.29}, "sites": [["Cd", "2a", 0, 0, 0], ["C", "4e", -0.0059, 0.0131, 0.8103], ["C", "4e", 0.2049, 0.011, 0.6943], ["N", "4e", 0.0525, 0.5602, 0.2489], ["N", "4e", 0.0866, 0.5646, 0.6324], ["N", "4e", 0.2523, 0.5784, 0.1337], ["N", "4e", 0.3114, 0.1631, 0.7001], ["H", "4e", 0.1905, 0.697, 0.1318], ["H", "4e", 0.2178, 0.2379, 0.7376], ["H", "4e", 0.3591, 0.5318, 0.0899], ["H", "4e", 0.3971, 0.2142, 0.6539], ["Br", "4e", 0.4768, 0.7339, 0.4746]], "relaxed_in": "r²SCAN+rVV10", "starting_structure": "a calculated one from the Materials Project"}, "ground_state": {"method": "r²SCAN+rVV10", "program": "dft", "energy_above_hull_meV_per_atom": 95, "magnetic_order": "none"}, "notes_on_the_results": {"notes": ["ε∞ is 3.06 and ε₀ is 5.73, and 1/ε∞ − 1/ε₀, as a mean over directions, is 0.155. The longitudinal polar modes that screen most lie between 14 and 198 meV. One mean stands for them only roughly.", "Electrons, at Γ: the conductivity mass is 0.71, and α uses ⟨√m⟩² = 0.72. Summed over the polar modes, α is 2.85, and with a mean phonon of 36 meV the length √(ħ/2mω) is 12.1 Å. The polaron is bound by 108 meV, and its mass is 1.3.", "Holes, at Γ: the conductivity mass is 0.89, and α uses ⟨√m⟩² = 2.7, over 2 bands. Summed over the polar modes, α is 5.22, and with a mean phonon of 37 meV the length √(ħ/2mω) is 6.2 Å. The polaron is bound by 209 meV, and its mass is 13. With the band's anisotropy, the coupling is taken to add to the polaron's mass as α = 7.05 would in a round band. The bands' mixing, which is left out, would make the polaron heavier. By direction and band, the masses run from about 0.44 to 32 or more, so one mass stands for them only roughly. The polaron's mass is unsure, since at so strong a coupling it rises steeply with any error in α, and the carrier may trap itself. Another valley at the zone-boundary point k = (0.5, 0, 0), 0.11 eV further from the gap, is left out. None of these numbers for the holes counts as a value, since in some directions their band turns back short of the energy at which its mass is fitted, which can make the conductivity mass several times too light."]}, "run_times": {"this_property": ["r²SCAN+rVV10 finite-difference Γ-point phonons with their ground state (46 atoms, 16 k-points): 12 min on 16 vCPUs (Intel Xeon).", "r²SCAN DFPT permittivity and Born charges with their ground state (46 atoms, 16 k-points, further k-points of its own for the field's response): 58 s on 16 vCPUs (Intel Xeon).", "r²SCAN+rVV10 single point with band energies, 4 runs (46 atoms, 16 k-points): from 4 s (bands at 5 k-points) to 17 s (bands at 105 k-points) on 16 vCPUs, summing to 43 s.", "Together these used 3.7 vCPU-hours."]}}